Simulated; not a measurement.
{"material": "amorphous SiO₂/largely crystalline HfO₂ with an oxide layer of 50% Pb and 50% Ti", "family": "dipole layers between amorphous silica and largely crystalline hafnia", "design": {"dopant": "Ti", "codopant": "Pb", "share": 50}, "added_cations_1e14_per_cm2": {"Pb": 3.63, "Ti": 3.63}, "method": "Learned potentials made this structure. NEP89 quenched the two films, and PET-MAD relaxed them, and then, with every mass set to 25 u, melted the middle of the stack at 5000 K, held it at 3200 K for 4.5 ps, cooled it to 1400 K in 9 ps and then to 100 K, and relaxed it. r²SCAN at 500 eV (PAW, Γ point, dipole correction) then relaxed it for up to 12 steps, towards 0.12 eV/Å. Atoms tagged 0 stayed where the potentials put them, and those tagged 2 moved as one body. The undoped stacks' and crystalline oxides' values were calculated beforehand in the DFT code, with the same PAW files. A threshold shift is the vacuum step of a blank, which is the same stack with a layer of HfO₂, less this stack's.", "check_against_measurements": "This method missed its check: for six elements, differences between mean shifts were 0.32 V off, where 0.25 was allowed and predicting no change gives 0.44. That supports a large change's direction, and not its size. The other quantities are unchecked. No measured shift was compared for Pb. Measured with Ti alone, in other stacks: about +0.25 V for 1 nm of its oxide (Maeng et al., Applied Physics Letters 96, 082905, 2010).", "limits": "There is no silicon channel, gate metal or fixed charge, and the layer was put at the interface by hand. The potentials have no explicit long-range electrostatics. PET-MAD's energies favour large dipoles more than r²SCAN's do, so it probably exaggerates differences between layers. The slab's free faces can set its gap. The melt's height is fixed by an assumed volume for each oxide, which the added thickness mostly repeats.", "note": "This is one small glass. Its step scatters from glass to glass by 0.6 to 1.2 V, depending on the layer, so only the mean of many is a prediction. A state's shares are as the DFT code divides it among the atoms, and another division would give other shares.", "zero_of_the_shifts": "The blank only adds HfO₂ to HfO₂, which should shift nothing, yet its vacuum step lies 0.26 ± 0.05 V from that of the stack with no layer, for an unknown cause. So the zero of these shifts is unsure by about that much, and those from the blank were mostly more negative than the measured ones.", "threshold_shift_of_all_cells_V": {"mean": -0.456, "standard_error": 0.061, "cells": 127, "mean_from_the_stack_with_no_layer": -0.196}, "r2SCAN": {"vacuum_step_hafnia_less_silica_eV": -1.224, "slab_gap_eV": 3.012, "highest_filled_state_shares": {"O": 0.86, "Si": 0.04, "Hf": 0.0, "Pb": 0.1, "Ti": 0.0}, "lowest_empty_state_shares": {"O": 0.22, "Si": 0.0, "Hf": 0.04, "Pb": 0.01, "Ti": 0.72}, "threshold_shift_V": -0.466, "largest_force_left_eV_per_angstrom": 0.039, "dopants": {"Pb": {"effective_coordination_number": 3.54, "oxygen_bond_angstrom": 2.363, "share_of_its_oxygens_on_Si": 0.25, "share_of_its_oxygens_on_Hf": 0.69}, "Ti": {"effective_coordination_number": 4.79, "oxygen_bond_angstrom": 1.905, "share_of_its_oxygens_on_Si": 0.25, "share_of_its_oxygens_on_Hf": 0.7}}, "Si_O_Si_bridges": 44, "oxygens_on_one_Si": 8, "O_O_bonds": 0}, "structure_from_the_learned_potentials": {"cell_angstrom": [10.5, 10.5, 29.0], "elements": "O O O O O O O O O Si O O Si Si O Si Si Si O O O O O O O Si O O O O O Si O O O O O O O O O O Si Si Si O Si O O O Si O O O Si Si O O Si Si Si O Si O Si Si O O Si O Si Si O Hf O O O O O O O Hf Hf O O O Hf Hf O Hf O O O Hf Hf O Hf O O O Hf O O O O O O Hf O O O O Hf O O Hf O Hf Hf O O O O Hf O Hf O O O O O Hf O Hf Hf O Hf Hf O Hf O Hf O O Pb O Ti O Ti Pb O O Pb O O O O O Ti Pb O O Ti O", "tags": "10010001001010111010110111011000110111100011001000000010111011111011000022212112122111212112221111111212121121222111112212211211122222122122212211111111111111111111", "positions_angstrom": [[2.98, 2.504, 11.727], [7.977, 2.748, 6.754], [0.426, 9.484, 7.337], [1.596, 5.532, 15.651], [2.584, 2.646, 5.627], [4.185, 0.449, 6.088], [9.515, 9.741, 5.15], [1.739, 5.525, 9.834], [2.039, 4.202, 7.653], [7.746, 1.691, 7.95], [1.283, 0.676, 10.199], [6.371, 1.012, 7.493], [2.51, 0.324, 9.135], [0.568, 9.525, 5.71], [8.306, 4.881, 12.211], [5.23, 4.876, 9.453], [4.117, 5.316, 13.383], [9.56, 9.828, 8.124], [6.508, 10.252, 10.065], [1.297, 8.131, 5.213], [8.496, 6.201, 10.011], [4.02, 0.336, 9.695], [8.597, 4.931, 5.513], [6.68, 2.214, 16.268], [7.526, 2.063, 9.552], [4.499, 2.925, 11.527], [0.085, 3.268, 6.125], [9.521, 7.31, 12.251], [7.064, 7.382, 11.961], [8.351, 9.051, 7.369], [9.152, 0.88, 7.954], [5.559, 10.349, 6.746], [9.264, 2.344, 13.186], [1.063, 8.795, 11.619], [2.138, 6.81, 7.389], [2.124, 9.207, 9.203], [9.876, 9.369, 9.648], [2.542, 5.498, 12.943], [4.852, 4.098, 12.627], [9.245, 4.48, 8.097], [2.243, 1.184, 7.779], [7.773, 6.522, 7.464], [10.489, 8.507, 12.795], [5.504, 7.173, 11.551], [9.147, 3.828, 6.589], [1.614, 5.299, 5.33], [9.076, 3.967, 13.348], [8.038, 7.598, 5.127], [1.598, 0.23, 5.377], [6.657, 4.666, 8.724], [1.607, 3.85, 6.135], [4.051, 5.562, 8.647], [10.165, 6.702, 6.493], [6.602, 9.758, 5.606], [6.915, 1.146, 10.778], [1.216, 6.734, 6.054], [4.043, 2.506, 16.125], [4.068, 5.013, 14.976], [5.116, 9.615, 9.588], [2.69, 1.112, 6.21], [8.33, 6.415, 11.609], [5.558, 5.849, 10.678], [8.815, 0.747, 13.25], [4.871, 8.373, 10.634], [0.892, 9.545, 10.228], [8.066, 5.465, 8.644], [4.681, 3.476, 10.0], [7.984, 0.643, 11.878], [8.619, 6.443, 6.091], [5.19, 9.317, 7.978], [2.451, 5.576, 8.401], [8.099, 9.102, 5.757], [5.545, 4.06, 22.055], [4.075, 7.56, 23.443], [2.78, 2.313, 23.818], [4.135, 9.375, 19.896], [5.222, 9.31, 23.868], [6.945, 5.779, 20.103], [8.125, 0.446, 14.676], [8.074, 4.061, 21.865], [9.438, 2.244, 19.492], [6.662, 5.81, 22.346], [1.411, 2.313, 22.343], [1.722, 2.368, 20.237], [9.192, 2.222, 16.647], [1.668, 7.322, 18.258], [1.412, 9.312, 22.34], [7.865, 3.848, 16.535], [10.473, 2.31, 23.869], [2.855, 0.63, 19.648], [6.95, 7.634, 18.299], [2.78, 9.314, 23.815], [2.778, 5.816, 23.817], [4.075, 0.56, 23.445], [8.171, 3.938, 19.791], [7.08, 2.295, 20.354], [2.912, 4.087, 19.738], [9.689, 7.42, 18.154], [4.171, 5.787, 19.913], [0.75, 7.715, 14.003], [5.623, 9.366, 18.453], [2.825, 7.562, 21.858], [1.63, 9.327, 20.02], [5.22, 5.809, 23.868], [1.378, 4.297, 18.331], [8.029, 5.813, 23.822], [6.647, 0.771, 18.359], [5.197, 2.244, 17.778], [0.295, 4.062, 22.056], [6.877, 9.335, 20.153], [0.296, 7.562, 22.055], [10.473, 9.312, 23.868], [9.326, 7.561, 23.448], [4.753, 6.783, 12.955], [9.329, 4.444, 17.979], [5.698, 5.855, 18.422], [9.428, 9.332, 19.992], [0.318, 9.269, 18.329], [4.074, 4.059, 23.446], [8.075, 0.561, 21.864], [1.139, 9.262, 16.515], [8.031, 2.313, 23.823], [8.076, 7.56, 21.864], [0.218, 2.587, 17.876], [1.619, 5.854, 20.242], [6.662, 2.312, 22.348], [4.095, 0.379, 17.843], [6.634, 3.824, 18.363], [4.448, 7.581, 18.064], [2.825, 0.562, 21.859], [5.547, 0.562, 22.056], [9.328, 0.56, 23.447], [0.296, 0.561, 22.052], [1.41, 5.813, 22.342], [3.091, 7.567, 19.734], [5.222, 2.31, 23.873], [6.663, 9.311, 22.345], [8.21, 0.572, 19.73], [5.549, 7.56, 22.055], [9.325, 4.061, 23.45], [8.031, 9.314, 23.821], [8.354, 7.611, 19.79], [2.822, 4.062, 21.861], [10.472, 5.812, 23.87], [2.651, 7.691, 16.155], [0.096, 4.536, 13.267], [7.742, 0.59, 16.474], [9.515, 5.805, 20.102], [0.282, 5.87, 18.795], [1.228, 3.616, 10.881], [4.115, 2.378, 19.521], [5.711, 1.823, 11.624], [2.419, 0.728, 15.883], [6.75, 5.653, 16.627], [8.427, 4.385, 14.742], [1.532, 2.811, 16.227], [9.022, 10.356, 17.741], [9.899, 9.986, 13.159], [3.044, 4.036, 16.233], [7.841, 7.591, 16.145], [4.046, 4.407, 17.797], [1.285, 0.786, 18.211], [1.115, 5.861, 13.968], [6.574, 9.579, 16.501]]}, "structure_after_r2SCAN": {"cell_angstrom": [10.5, 10.5, 29.0], "elements": "O O O O O O O O O Si O O Si Si O Si Si Si O O O O O O O Si O O O O O Si O O O O O O O O O O Si Si Si O Si O O O Si O O O Si Si O O Si Si Si O Si O Si Si O O Si O Si Si O Hf O O O O O O O Hf Hf O O O Hf Hf O Hf O O O Hf Hf O Hf O O O Hf O O O O O O Hf O O O O Hf O O Hf O Hf Hf O O O O Hf O Hf O O O O O Hf O Hf Hf O Hf Hf O Hf O Hf O O Pb O Ti O Ti Pb O O Pb O O O O O Ti Pb O O Ti O", "tags": "10010001001010111010110111011000110111100011001000000010111011111011000022212112122111212112221111111212121121222111112212211211122222122122212211111111111111111111", "positions_angstrom": [[2.996, 2.62, 11.82], [7.977, 2.748, 6.754], [0.426, 9.484, 7.337], [1.614, 5.836, 15.563], [2.584, 2.646, 5.627], [4.185, 0.449, 6.088], [9.515, 9.741, 5.15], [1.734, 5.538, 9.83], [2.039, 4.202, 7.653], [7.746, 1.691, 7.95], [1.296, 0.77, 10.19], [6.371, 1.012, 7.493], [2.52, 0.369, 9.145], [0.568, 9.525, 5.71], [8.336, 5.05, 12.186], [5.244, 4.928, 9.465], [4.168, 5.528, 13.365], [9.56, 9.828, 8.124], [6.509, 10.346, 10.089], [1.297, 8.131, 5.213], [8.548, 6.262, 9.964], [4.039, 0.418, 9.666], [8.597, 4.931, 5.513], [6.682, 2.714, 16.246], [7.522, 2.123, 9.534], [4.511, 3.043, 11.598], [0.085, 3.268, 6.125], [9.566, 7.462, 12.213], [7.124, 7.551, 11.831], [8.351, 9.051, 7.369], [9.152, 0.88, 7.954], [5.559, 10.349, 6.746], [9.277, 2.562, 13.171], [1.069, 8.999, 11.689], [2.138, 6.81, 7.389], [2.123, 9.263, 9.248], [9.885, 9.419, 9.663], [2.604, 5.739, 12.904], [4.868, 4.249, 12.666], [9.245, 4.48, 8.097], [2.243, 1.184, 7.779], [7.773, 6.522, 7.464], [10.455, 8.701, 12.822], [5.561, 7.295, 11.485], [9.147, 3.828, 6.589], [1.614, 5.299, 5.33], [9.141, 4.188, 13.332], [8.038, 7.598, 5.127], [1.598, 0.23, 5.377], [6.657, 4.666, 8.724], [1.607, 3.85, 6.135], [4.051, 5.562, 8.647], [10.165, 6.702, 6.493], [6.602, 9.758, 5.606], [6.907, 1.254, 10.79], [1.216, 6.734, 6.054], [4.065, 2.946, 16.149], [4.133, 5.346, 14.965], [5.134, 9.699, 9.573], [2.69, 1.112, 6.21], [8.382, 6.56, 11.548], [5.606, 5.957, 10.632], [8.81, 0.972, 13.264], [4.862, 8.47, 10.607], [0.888, 9.646, 10.25], [8.066, 5.465, 8.644], [4.684, 3.56, 10.066], [8.0, 0.812, 11.888], [8.619, 6.443, 6.091], [5.19, 9.317, 7.978], [2.451, 5.576, 8.401], [8.099, 9.102, 5.757], [5.497, 4.601, 22.035], [4.027, 8.101, 23.423], [2.732, 2.854, 23.798], [4.1, 9.887, 19.906], [5.174, 9.851, 23.848], [6.902, 6.308, 20.072], [8.138, 0.788, 14.711], [8.026, 4.602, 21.845], [9.392, 2.768, 19.513], [6.614, 6.351, 22.326], [1.363, 2.854, 22.323], [1.665, 2.906, 20.198], [9.169, 2.706, 16.71], [1.606, 7.831, 18.239], [1.364, 9.853, 22.32], [7.867, 4.349, 16.518], [10.425, 2.851, 23.849], [2.821, 1.146, 19.64], [6.896, 8.152, 18.287], [2.732, 9.856, 23.795], [2.73, 6.357, 23.796], [4.027, 1.101, 23.425], [8.125, 4.463, 19.777], [7.02, 2.83, 20.327], [2.874, 4.619, 19.718], [9.625, 7.94, 18.146], [4.139, 6.312, 19.881], [0.709, 7.934, 14.04], [5.571, 9.878, 18.445], [2.777, 8.103, 21.838], [1.598, 9.833, 20.01], [5.172, 6.35, 23.848], [1.323, 4.83, 18.333], [7.981, 6.354, 23.802], [6.628, 1.288, 18.352], [5.206, 2.748, 17.8], [0.247, 4.604, 22.036], [6.841, 9.863, 20.134], [0.248, 8.103, 22.035], [10.425, 9.853, 23.848], [9.278, 8.102, 23.428], [4.852, 6.947, 12.906], [9.29, 4.969, 17.982], [5.667, 6.381, 18.384], [9.398, 9.854, 20.002], [0.275, 9.788, 18.325], [4.026, 4.6, 23.426], [8.027, 1.103, 21.844], [1.059, 9.757, 16.488], [7.983, 2.855, 23.803], [8.028, 8.102, 21.844], [0.218, 3.085, 17.923], [1.583, 6.389, 20.229], [6.614, 2.853, 22.328], [4.064, 0.885, 17.864], [6.598, 4.346, 18.337], [4.393, 8.111, 18.037], [2.777, 1.103, 21.839], [5.499, 1.103, 22.036], [9.28, 1.101, 23.427], [0.248, 1.103, 22.032], [1.362, 6.354, 22.322], [3.047, 8.09, 19.713], [5.174, 2.852, 23.853], [6.615, 9.852, 22.325], [8.181, 1.096, 19.729], [5.501, 8.102, 22.035], [9.277, 4.602, 23.43], [7.983, 9.855, 23.801], [8.303, 8.146, 19.777], [2.774, 4.603, 21.841], [10.424, 6.353, 23.85], [2.515, 8.14, 16.114], [0.18, 4.699, 13.183], [7.727, 1.097, 16.491], [9.47, 6.342, 20.113], [0.226, 6.393, 18.801], [1.217, 3.646, 10.896], [4.063, 2.909, 19.502], [5.716, 1.928, 11.664], [2.446, 1.178, 15.876], [6.768, 6.164, 16.597], [8.552, 4.715, 14.72], [1.551, 3.227, 16.311], [8.984, 10.85, 17.761], [9.836, 10.16, 13.197], [3.057, 4.463, 16.229], [7.837, 8.145, 16.147], [4.005, 4.925, 17.774], [1.239, 1.258, 18.237], [1.144, 6.089, 13.886], [6.536, 10.092, 16.52]]}, "run_times": ["melt and quench of 2 cells with the learned potential PET-MAD, 64 runs (164 atoms): 3,334 to 6,077 s each on 4 vCPUs (AMD EPYC).", "r²SCAN relaxation, 127 runs (164 atoms): 115 to 1,108 s each on 16 vCPUs (AMD EPYC, Intel Xeon).", "HSE06 single point, 4 runs (164 atoms): 477 to 693 s each on 16 vCPUs (AMD EPYC)."]}